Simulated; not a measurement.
{"material": "amorphous Si₀.₉Ti₀.₁O₁.₂₂N₀.₅₂ on 4H-SiC", "family": "amorphous insulators on GaN and silicon carbide", "design": {"channel": "4H-SiC", "host": "Si", "guest": "Ti", "share": 0.1, "nitrogen": 0.3}, "what": "one cell of amorphous Si₀.₉Ti₀.₁O₁.₂₂N₀.₅₂", "formula": "Ti4N22O51Si38", "method": "Quenched from the melt with the learned potential PET-MAD, which also gave the vibrations, and relaxed with its cell in r²SCAN (our DFT code). The gap with vibrations is from one snapshot, so its difference from the gap at rest is noisy. A gap is at Γ. It passes over one filled level for every 20 anions, and up to as many empty ones that are spread over fewer than ten atoms. The optical permittivity is from r²SCAN in VASP.", "check_against_measurements": {"summary": "Barriers for holes were compared with 18 photoemission values from three groups, mostly of simple oxides on GaN. A change of insulator within one group's values was 0.63 eV off, against 1.03 eV for predicting no change, but among the metal oxides alone it was hardly better than predicting no change. Barriers for electrons failed the same check (1.6 eV off, no better than no change), and oxynitrides, the interface's own dipole and the other properties are unchecked.", "properties": {"barrier for holes": {"bar": "missed, with an error in a change of 0.63 eV, where 0.5 was allowed and predicting no change gives 1.03", "least_change_taken_as_resolved": "0.65 eV"}}, "failed": {"barrier for electrons": "an error in a change of 1.63 eV, against a bar of 0.50 and 1.60 for predicting no change"}}, "known_limit": "Against 12 measured cases on GaN and SiC, ten of this method's conduction edges were within about 0.8 eV, as often high as low. MgO's was about 3 eV too low, and that of an oxide of Al and Ti 1.5 eV too high. So a change in the barrier for electrons between insulators was no better than predicting none.", "caveats": ["By our own rule, a cell is partly crystallised if its cations' strongest Bragg peak is over half a perfect crystal's. Glassy ones have 0.15 to 0.4 of it, and some lie between.", "The hybrid's gaps of these glasses can miss those of real films by about 2 eV either way. Silica's is 9.9 eV against a measured 8.9 (Afanas'ev and Stesmans, 2000), and MgO's barriers on GaN are 2.3 eV for holes and 0.1 for electrons, against a measured 1.2 and 2.8 (Supardan and colleagues, 2019)."], "quench_ps": 13.8, "partly_crystallised": false, "density_g_cm3": 2.289, "optical_permittivity_zz": 2.583, "gap_ev": {"r2scan": 3.591, "hse06": 4.764, "dielectric_dependent_pbe0": 6.869, "dielectric_dependent_pbe0_with_vibrations": 6.463}, "cations": {"Si": {"anions_around": 4.026, "median_bond_angstrom": 1.657}, "Ti": {"anions_around": 4.5, "median_bond_angstrom": 1.917}}, "largest_force_left_ev_angstrom": 0.058, "structure_from_learned_potential": {"lattice_angstrom": [[12.027, 0.0, 0.0], [0.0, 12.027, 0.0], [0.0, 0.0, 12.027]], "sites_fractional": [["N", 0.9453, 0.183, 0.0412], ["Si", 0.5434, 0.1878, 0.5556], ["N", 0.8467, 0.0076, 0.918], ["N", 0.8872, 0.3808, 0.4367], ["Si", 0.1895, 0.2348, 0.3769], ["O", 0.1234, 0.8429, 0.6752], ["Ti", 0.2174, 0.8939, 0.5725], ["Ti", 0.4815, 0.3646, 0.7721], ["Si", 0.5818, 0.4961, 0.9879], ["O", 0.5145, 0.5258, 0.3224], ["O", 0.3122, 0.3908, 0.0859], ["Si", 0.5731, 0.4344, 0.2427], ["O", 0.146, 0.1598, 0.8995], ["Si", 0.8294, 0.9667, 0.7829], ["O", 0.0839, 0.7937, 0.8752], ["O", 0.5749, 0.4722, 0.7149], ["Si", 0.7137, 0.0098, 0.6144], ["Si", 0.9651, 0.3495, 0.7809], ["N", 0.8244, 0.073, 0.6943], ["Si", 0.3865, 0.3563, 0.9798], ["N", 0.2246, 0.0515, 0.5435], ["N", 0.4321, 0.734, 0.4123], ["O", 0.2671, 0.9484, 0.201], ["O", 0.3148, 0.3055, 0.873], ["O", 0.8248, 0.6024, 0.9842], ["Si", 0.906, 0.0343, 0.4266], ["O", 0.041, 0.1065, 0.6666], ["N", 0.9437, 0.2993, 0.6457], ["Si", 0.8928, 0.5783, 0.7257], ["N", 0.8999, 0.174, 0.4339], ["O", 0.7461, 0.7997, 0.3664], ["Si", 0.5732, 0.4469, 0.5825], ["N", 0.7945, 0.9812, 0.4977], ["O", 0.9586, 0.7531, 0.4203], ["O", 0.742, 0.8053, 0.9544], ["O", 0.6878, 0.4321, 0.5214], ["O", 0.5718, 0.4997, 0.1219], ["Si", 0.7382, 0.6765, 0.9166], ["Si", 0.699, 0.9078, 0.4269], ["N", 0.4643, 0.4524, 0.9193], ["O", 0.5172, 0.3186, 0.591], ["Si", 0.1913, 0.8345, 0.1943], ["Si", 0.9364, 0.5307, 0.9606], ["N", 0.1145, 0.2871, 0.0889], ["Si", 0.2231, 0.0751, 0.1918], ["Si", 0.3459, 0.0939, 0.4844], ["Ti", 0.8156, 0.2896, 0.3215], ["O", 0.7659, 0.9577, 0.1178], ["O", 0.0768, 0.8542, 0.2625], ["O", 0.9381, 0.8276, 0.038], ["N", 0.7098, 0.9049, 0.7222], ["Si", 0.8504, 0.1524, 0.9408], ["O", 0.4838, 0.5328, 0.531], ["O", 0.9976, 0.6618, 0.7163], ["Si", 0.6227, 0.2691, 0.9424], ["Si", 0.0489, 0.7583, 0.9988], ["O", 0.6703, 0.3927, 0.9687], ["O", 0.2009, 0.3396, 0.2889], ["O", 0.925, 0.3217, 0.2242], ["O", 0.3038, 0.5806, 0.3997], ["Si", 0.5354, 0.0707, 0.3404], ["Si", 0.0313, 0.789, 0.7528], ["O", 0.8565, 0.5219, 0.6147], ["Si", 0.1935, 0.2591, 0.821], ["Si", 0.9627, 0.2824, 0.5019], ["N", 0.7984, 0.5883, 0.3997], ["N", 0.9057, 0.2274, 0.8323], ["N", 0.1889, 0.7987, 0.4459], ["O", 0.0313, 0.6225, 0.9927], ["O", 0.6208, 0.615, 0.9337], ["O", 0.7209, 0.1849, 0.9752], ["Ti", 0.4604, 0.8703, 0.4884], ["O", 0.6514, 0.9884, 0.3137], ["Si", 0.9741, 0.311, 0.1032], ["Si", 0.7684, 0.0328, 0.2296], ["N", 0.5601, 0.2538, 0.8212], ["O", 0.6902, 0.3813, 0.2808], ["O", 0.0202, 0.9598, 0.4508], ["O", 0.2236, 0.2197, 0.6968], ["O", 0.517, 0.1123, 0.2127], ["Si", 0.2318, 0.3086, 0.1608], ["N", 0.6011, 0.9132, 0.5256], ["Si", 0.8262, 0.8994, 0.0119], ["Si", 0.8284, 0.7133, 0.4348], ["O", 0.9415, 0.4218, 0.0352], ["Si", 0.9221, 0.1686, 0.7013], ["N", 0.4223, 0.0063, 0.3979], ["Si", 0.4416, 0.5891, 0.4155], ["O", 0.2654, 0.7364, 0.2474], ["O", 0.7551, 0.1631, 0.2327], ["N", 0.108, 0.2509, 0.4929], ["O", 0.4276, 0.1287, 0.5863], ["Si", 0.1476, 0.1574, 0.5992], ["O", 0.1351, 0.0599, 0.0893], ["O", 0.7819, 0.6702, 0.7774], ["Si", 0.4513, 0.2189, 0.1667], ["O", 0.6396, 0.1246, 0.6198], ["O", 0.1542, 0.7928, 0.073], ["O", 0.4833, 0.3297, 0.2339], ["N", 0.9216, 0.4813, 0.8245], ["Si", 0.7911, 0.794, 0.6905], ["O", 0.5703, 0.1745, 0.4213], ["N", 0.9074, 0.8526, 0.7497], ["Si", 0.289, 0.717, 0.3794], ["O", 0.1571, 0.1243, 0.3], ["O", 0.3603, 0.8698, 0.6044], ["Si", 0.8104, 0.4872, 0.4875], ["O", 0.488, 0.2563, 0.0317], ["O", 0.875, 0.9926, 0.2988], ["N", 0.3127, 0.1865, 0.1601], ["Si", 0.0571, 0.8395, 0.3954], ["O", 0.3166, 0.2096, 0.4185], ["O", 0.799, 0.7422, 0.5702], ["Si", 0.0865, 0.1637, 0.0212], ["O", 0.0989, 0.3549, 0.816]]}, "structure_after_r2scan": {"lattice_angstrom": [[11.878, 0.062, 0.193], [0.062, 11.96, -0.202], [0.193, -0.202, 12.177]], "sites_fractional": [["N", 0.9442, 0.186, 0.041], ["Si", 0.5431, 0.1899, 0.553], ["N", 0.8462, 0.0089, 0.9171], ["N", 0.8882, 0.3792, 0.4417], ["Si", 0.1893, 0.2326, 0.377], ["O", 0.1194, 0.8408, 0.6715], ["Ti", 0.2134, 0.8959, 0.5702], ["Ti", 0.4819, 0.3688, 0.7772], ["Si", 0.5794, 0.4984, 0.9932], ["O", 0.5176, 0.5209, 0.3287], ["O", 0.312, 0.3906, 0.0933], ["Si", 0.5747, 0.4322, 0.242], ["O", 0.1482, 0.1578, 0.8994], ["Si", 0.8243, 0.9675, 0.7837], ["O", 0.0875, 0.7916, 0.8711], ["O", 0.5675, 0.4795, 0.7153], ["Si", 0.7116, 0.0089, 0.6156], ["Si", 0.9623, 0.348, 0.7833], ["N", 0.8201, 0.0723, 0.6965], ["Si", 0.3847, 0.356, 0.9838], ["N", 0.2246, 0.0524, 0.5393], ["N", 0.4342, 0.7334, 0.409], ["O", 0.2686, 0.9449, 0.1931], ["O", 0.3137, 0.3057, 0.8768], ["O", 0.8229, 0.6079, 0.9851], ["Si", 0.9082, 0.0345, 0.4258], ["O", 0.0402, 0.1048, 0.6651], ["N", 0.9398, 0.2976, 0.6492], ["Si", 0.8906, 0.5756, 0.7281], ["N", 0.9025, 0.1738, 0.4332], ["O", 0.7506, 0.7968, 0.3672], ["Si", 0.5669, 0.4513, 0.5842], ["N", 0.7956, 0.9823, 0.4977], ["O", 0.9617, 0.7527, 0.4215], ["O", 0.7393, 0.8099, 0.9551], ["O", 0.684, 0.4359, 0.5217], ["O", 0.5709, 0.4998, 0.1261], ["Si", 0.7345, 0.6791, 0.9199], ["Si", 0.7024, 0.9082, 0.4265], ["N", 0.462, 0.4535, 0.9264], ["O", 0.5146, 0.3216, 0.592], ["Si", 0.1955, 0.8287, 0.1893], ["Si", 0.9347, 0.5316, 0.9601], ["N", 0.1149, 0.2874, 0.0905], ["Si", 0.2229, 0.0722, 0.1872], ["Si", 0.3467, 0.0942, 0.4795], ["Ti", 0.8174, 0.2926, 0.323], ["O", 0.7697, 0.9595, 0.119], ["O", 0.0791, 0.8479, 0.2605], ["O", 0.9407, 0.8298, 0.0333], ["N", 0.705, 0.9063, 0.722], ["Si", 0.85, 0.1541, 0.9428], ["O", 0.4761, 0.5364, 0.5344], ["O", 0.9976, 0.6572, 0.718], ["Si", 0.6228, 0.2714, 0.941], ["Si", 0.0533, 0.7569, 0.9939], ["O", 0.6713, 0.3958, 0.9673], ["O", 0.1984, 0.3371, 0.2922], ["O", 0.9256, 0.3313, 0.2249], ["O", 0.3028, 0.5816, 0.3979], ["Si", 0.5379, 0.0714, 0.3367], ["Si", 0.03, 0.7863, 0.7532], ["O", 0.8533, 0.5216, 0.6171], ["Si", 0.1931, 0.2582, 0.8235], ["Si", 0.9613, 0.2812, 0.5053], ["N", 0.8017, 0.5857, 0.4025], ["N", 0.903, 0.2271, 0.8342], ["N", 0.1914, 0.802, 0.441], ["O", 0.0334, 0.621, 0.9875], ["O", 0.6163, 0.6183, 0.9417], ["O", 0.7176, 0.186, 0.9788], ["Ti", 0.4619, 0.8714, 0.4859], ["O", 0.6565, 0.9873, 0.3148], ["Si", 0.9729, 0.316, 0.1028], ["Si", 0.7754, 0.0317, 0.2325], ["N", 0.5654, 0.2607, 0.8189], ["O", 0.6925, 0.38, 0.2791], ["O", 0.0236, 0.9608, 0.4492], ["O", 0.2226, 0.2204, 0.6977], ["O", 0.5212, 0.1104, 0.2107], ["Si", 0.2304, 0.3067, 0.1638], ["N", 0.6018, 0.9123, 0.5263], ["Si", 0.828, 0.9019, 0.0087], ["Si", 0.8309, 0.7117, 0.4366], ["O", 0.9398, 0.4242, 0.034], ["Si", 0.919, 0.1673, 0.7028], ["N", 0.4267, 0.0035, 0.3945], ["Si", 0.4404, 0.5887, 0.4185], ["O", 0.272, 0.7331, 0.2423], ["O", 0.7623, 0.1627, 0.2378], ["N", 0.1089, 0.251, 0.496], ["O", 0.4251, 0.1316, 0.5809], ["Si", 0.1474, 0.1597, 0.5995], ["O", 0.1353, 0.0589, 0.0868], ["O", 0.7775, 0.669, 0.78], ["Si", 0.4537, 0.2153, 0.1636], ["O", 0.6377, 0.1268, 0.6164], ["O", 0.1588, 0.7866, 0.0686], ["O", 0.4852, 0.3274, 0.2308], ["N", 0.9168, 0.4813, 0.8255], ["Si", 0.7872, 0.792, 0.6923], ["O", 0.5721, 0.176, 0.4193], ["N", 0.903, 0.8492, 0.7525], ["Si", 0.2919, 0.7171, 0.3732], ["O", 0.1564, 0.122, 0.2982], ["O", 0.3571, 0.8713, 0.599], ["Si", 0.8098, 0.4888, 0.4905], ["O", 0.4894, 0.255, 0.0289], ["O", 0.8801, 0.9885, 0.2992], ["N", 0.3139, 0.1833, 0.1565], ["Si", 0.0597, 0.8386, 0.3925], ["O", 0.3185, 0.2074, 0.4127], ["O", 0.7976, 0.7408, 0.5717], ["Si", 0.0873, 0.1628, 0.0216], ["O", 0.0959, 0.3541, 0.8211]]}, "run_times": ["r²SCAN and HSE06 on the channel's crystal in our DFT code (8 atoms): 8 s on 16 vCPUs (Intel Xeon).", "melt, quench and vibrations of the glass with PET-MAD, 6 runs (115 atoms): 1,601 to 1,998 s each on 4 vCPUs (Intel Xeon).", "r²SCAN relaxation of the glass in our DFT code, 6 runs (115 atoms): 264 to 386 s each on 16 vCPUs (Intel Xeon).", "levels of the glass in our DFT code, once with HSE06 and twice with dielectric-dependent PBE0, 6 runs (115 atoms): 275 to 444 s each on 16 vCPUs (Intel Xeon).", "melt and quench of the insulator on the channel with PET-MAD, 10 runs (288 atoms): 692 to 4,522 s each on 16 vCPUs (AMD EPYC, Intel Xeon).", "r²SCAN relaxation of the stack in our DFT code, 10 runs (384 atoms): 198 to 765 s each on 16 vCPUs (Intel Xeon)."]}